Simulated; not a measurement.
{"formula": "Sr2Cu2O5", "space_group": "Pbam", "property": "Seebeck coefficient against doping and temperature", "of": {"carriers": "holes"}, "method": {"name": "Boltzmann equation at a constant relaxation time, on HSE06's bands with spin–orbit coupling, as our own script fitted them to its levels and r²SCAN's", "program": "The DFT code and BoltzTraP2 26.3.1", "known_error": "In our tests on five undoped semimetals at 300 K, it had the wrong sign in two, and missed the measured coefficients by 8 to 79 μV/K, while it gave another, Fe₂VAl, a false gap of about 1 eV. In later tests with the DFT code on ScAs and WSi₂, whose bands overlap by over 1 eV, it had the right signs, and missed their small coefficients by up to 7 μV/K. Our only test on a doped crystal whose bands overlap by over 0.1 eV in r²SCAN was Cu₃SbSe₄, which is really a semiconductor, and there it missed measured coefficients by up to 370 μV/K."}, "notes": ["BoltzTraP2 interpolated the bands from 238 k-points that symmetry leaves distinct, and misses further points near the edges by about 3 meV.", "The undoped values hang on the gap, and the coefficient above all on the assumption that electrons and holes have the same relaxation time. At 300 K they hold only for a perfect crystal, since a real one's defects can outnumber so few carriers.", "Each mass is that of one parabolic band with as many holes and the same conductivity or Seebeck coefficient. Those are of the holes alone, and count the undoped crystal's own among them.", "The values without an axis are for grains of all orientations side by side.", "While one sign of carrier conducts, the coefficient depends on how the relaxation time changes with energy, and not on its length. The second set of values has scattering in proportion to the density of states, which in doped crystals missed measurements by more, nearly always falling short, and sometimes had the wrong sign.", "Doping only moves the Fermi level in the static crystal's bands, which is crude at 10²¹ per cm³. Phonon drag and polarons are left out, and whether the crystal can be so doped or so heated isn't calculated."], "caution": "Some of these results are doubtful; see the notes after them.", "values": {"net_doping_per_cm3": [1e+18, 1e+19, 1e+20, 1e+21], "seebeck_coefficient_microvolt_per_K": {"300 K": [529, 367, 184, 71], "600 K": [-153, 120, 287, 143], "900 K": [-168, -140, 162, 191]}, "seebeck_coefficient_with_scattering_by_density_of_states_microvolt_per_K": {"300 K": [317, 302, 123, 7], "600 K": [-266, -207, 166, 45], "900 K": [-202, -205, -130, 74]}, "seebeck_coefficient_by_axis_microvolt_per_K": {"a": {"300 K": [551, 364, 181, 53], "600 K": [127, 321, 269, 106], "900 K": [39, 79, 258, 148]}, "b": {"300 K": [520, 347, 163, 63], "600 K": [-72, 185, 273, 152], "900 K": [-75, -39, 230, 206]}, "c": {"300 K": [505, 383, 201, 90], "600 K": [-256, -17, 311, 170], "900 K": [-229, -210, 92, 214]}}, "conductivity_over_relaxation_time_1e18_per_ohm_m_s": {"300 K": [0.026, 0.25, 2.4, 18], "600 K": [0.41, 0.39, 1.9, 15], "900 K": [2.2, 2.1, 2.1, 12]}, "conductivity_over_relaxation_time_by_axis_1e18_per_ohm_m_s": {"a": {"300 K": [0.036, 0.36, 3.4, 23], "600 K": [0.25, 0.36, 2.5, 17], "900 K": [1.1, 1.1, 1.9, 12]}, "b": {"300 K": [0.016, 0.15, 1.4, 6.7], "600 K": [0.16, 0.17, 0.95, 6.6], "900 K": [0.75, 0.72, 0.91, 5.8]}, "c": {"300 K": [0.027, 0.25, 2.5, 25], "600 K": [0.83, 0.62, 2.4, 22], "900 K": [4.8, 4.4, 3.5, 19]}}, "undoped_seebeck_coefficient_microvolt_per_K": {"300 K": -252, "600 K": -179, "900 K": -171}, "undoped_seebeck_coefficient_with_scattering_by_density_of_states_microvolt_per_K": {"300 K": -470, "600 K": -265, "900 K": -202}, "undoped_seebeck_coefficient_by_axis_microvolt_per_K": {"a": {"300 K": 172, "600 K": 93, "900 K": 34}, "b": {"300 K": -152, "600 K": -101, "900 K": -78}, "c": {"300 K": -422, "600 K": -272, "900 K": -231}}, "undoped_conductivity_over_relaxation_time_1e18_per_ohm_m_s": {"300 K": 0.0092, "600 K": 0.43, "900 K": 2.2}, "undoped_conductivity_over_relaxation_time_by_axis_1e18_per_ohm_m_s": {"a": {"300 K": 0.0059, "600 K": 0.25, "900 K": 1.1}, "b": {"300 K": 0.0044, "600 K": 0.17, "900 K": 0.75}, "c": {"300 K": 0.017, "600 K": 0.88, "900 K": 4.9}}, "undoped_carriers_of_each_sign_per_cm3": {"300 K": 9.1e+16, "600 K": 5.1e+18, "900 K": 3e+19}, "fermi_level_below_the_valence_band_top_eV": {"300 K": [-0.11, -0.04, 0.03, 0.16], "600 K": [-0.19, -0.15, -0.03, 0.12], "900 K": [-0.22, -0.21, -0.12, 0.07]}, "conductivity_mass_in_electron_masses": {"300 K": [1.1, 1.1, 1.2, 1.5], "600 K": [1.4, 1.4, 1.5, 1.8], "900 K": [1.9, 1.9, 2.0, 2.3]}, "seebeck_mass_in_electron_masses": {"300 K": [1.7, 1.7, 1.8, 2.4], "600 K": [2.2, 2.2, 2.3, 2.9], "900 K": [2.7, 2.7, 2.8, 3.0]}, "highest_power_factor_over_relaxation_time_1e10_W_per_m_K2_s": {"300 K": 9.3, "600 K": 32, "900 K": 45}, "doping_at_that_power_factor_per_cm3": {"300 K": 1e+21, "600 K": 1e+21, "900 K": 1e+21}, "seebeck_coefficient_at_that_power_factor_microvolt_per_K": {"300 K": 71, "600 K": 143, "900 K": 191}, "with_a_coefficient_of_at_least_100_microvolt_per_K": {"highest_power_factor_over_relaxation_time_1e10_W_per_m_K2_s": {"300 K": 9.2}, "doping_at_that_power_factor_per_cm3": {"300 K": 3e+20}, "seebeck_coefficient_at_that_power_factor_microvolt_per_K": {"300 K": 111}}, "gap_of_these_bands_eV": 0.29}, "structure": {"cell": {"a": 5.481, "b": 10.898, "c": 3.695}, "sites": [["Sr", "4g", 0.2168, 0.1348, 0], ["Cu", "4h", 0.2436, 0.3783, 0.5], ["O", "2b", 0, 0, 0.5], ["O", "4g", 0.2022, 0.4027, 0], ["O", "4h", 0.0105, 0.732, 0.5]], "relaxed_in": "r²SCAN", "starting_structure": "a calculated one from the Materials Project"}, "ground_state": {"method": "r²SCAN", "program": "dft", "energy_above_hull_meV_per_atom": 55, "magnetic_order": "none"}, "notes_on_the_results": {"notes": ["The bands are r²SCAN's, corrected by a fit to HSE06's own levels at 66 k-points. Near the edges the fit misses a point that is left out of it by about 23 meV, on average.", "The bands have a gap of 0.29 eV, against an overlap of 0.34 eV in r²SCAN with spin–orbit coupling. HSE06 was made self-consistent on a thin k-mesh, which can widen a narrow gap by about 0.05 eV.", "Within 0.3 eV of their top, the valence bands have maxima at a point near k = (0, 0, 0.17) (2 valleys), at a point near k = (0, 0.5, 0.15) (2 valleys, 0.17 eV lower), at a point near k = (0.12, 0, 0.5) (one valley, 0.23 eV lower) and at the zone-boundary point k = (0, 0.5, 0.5) (one valley, 0.25 eV lower). Here k is in the reciprocal axes of the conventional cell. Near the valence band's top the fit misses one of HSE06's own levels by 79 meV, so a valley there may be only the fit's, and the holes' masses and coefficients may be well off. Valleys with a barrier of under 15 meV between them count as one.", "If the real crystal has a gap, even HSE06 may leave it too narrow or closed, since the structure was relaxed without one, which can move the bonds that set it.", "The undoped crystal's own electrons and holes change the coefficient by 10 μV/K or more up to 10¹⁸ per cm³ at 300 K, up to 10¹⁹ at 600 K and up to 10²⁰ at 900 K, and the second set's often at heavier doping and lower temperature too. Those values, of which some even have their sign reversed, hang on the gap, and on giving electrons and holes the same relaxation time.", "The highest power factor is sought among the dopings of 10¹⁷ to 10²¹ per cm³ that give the coefficient the carriers' own sign, and leave the Fermi level within 0.5 eV of the gap. At 300, 600 and 900 K it is still rising at one of those limits. At 300 K its coefficient is under 100 μV/K in size, so the carriers' own conduction of heat would leave a poor thermoelectric.", "The remaining notes are on the crystal's structure and ground state.", "Learned potentials relaxed some other structures of this formula and put them higher, and DFT didn't calculate them, so one may still be lower.", "By the formula's charges, there are holes on its Cu or its anions, which r²SCAN may spread too far. So the real crystal may have moments or a gap, as most other salts with such holes do in our calculations."]}, "run_times": {"this_property": ["r²SCAN+SOC single point with band energies, 11 runs (18 atoms, 240 k-points): from 32 s (bands at 15 k-points) to 67 s (bands at 83 k-points) on 16 vCPUs, summing to 8.7 min.", "Gaussian-process model of a hybrid's correction to the bands, 5 runs: 2 to 5 s each on 4 vCPUs (AMD EPYC), summing to 18 s.", "HSE06+SOC single point with band energies, 8 runs (18 atoms, 30 k-points, light settings): from 79 s to 88 s (both of those: bands at 6 k-points) on 32 vCPUs (AMD EPYC), summing to 11 min.", "BoltzTraP2, band interpolation and Boltzmann transport (18 atoms, 14 bands, 238 irreducible k-points): 6 s on 4 vCPUs (AMD EPYC).", "BoltzTraP2, band interpolation and search for valleys (18 atoms, 14 bands, 238 irreducible k-points): 3 s on 4 vCPUs (AMD EPYC).", "Together these used 8.3 vCPU-hours."]}}